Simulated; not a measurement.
{"material": "Pnma SrHfO₃(010) on P-6m2 WN(10-12)", "what": "A dielectric film's permittivity, and the inverse capacitance of its ideal interface, calculated in r²SCAN+rVV10", "check_against_measurements": "The interface capacitance from this method failed its check against measurements, so it is only an ideal, abrupt interface's and shouldn't be taken for a real device's. On six measured capacitors it did worse than guessing, being about 60 m²/F too low for two of amorphous Al₂O₃, for which sapphire stood in, and from 7 too low to 9 too high for the others. The permittivities were far better than guessing, but also missed the bars that were set beforehand: the static one through a few crystals with soft modes, and the electronic one narrowly.", "cell": {"method": "Both lattices are from r²SCAN+rVV10 in VASP, and the electrode is strained to fit the film. This is the pair's smallest fit, whose faces needn't be those that would grow. The learned potential PET-MAD, with D3's dispersion, relaxed 32 placings and chose the endings and how the two lie. r²SCAN+rVV10 in our DFT code then relaxed the stack to 0.01 eV/Å, within any symmetry that it nearly had, and with the electrode's last 3 Å held where that potential left it. The DFT runs have no spin. It wasn't searched for unstable modes, and nothing tests whether the two would react.", "film": {"bulk_lattice_lengths_A": [5.779, 8.146, 5.761], "atoms": 70, "thickness_between_outer_atoms_A": 26.6, "plane_at_the_interface_before_relaxing": "2 Hf and 2 O"}, "electrode": {"bulk_lattice_lengths_A": [2.845, 2.845, 2.888], "atoms": 32, "thickness_between_outer_atoms_A": 9.1, "plane_at_the_interface_before_relaxing": "2 W", "strain_in_the_plane": "+1.3% and +1.2%"}, "shortest_distance_across": "2.00 Å, from the electrode's W to the film's O"}, "definitions": "The permittivity is along the film's normal. For a film of thickness t, 1/C per area is t/(ε ε₀) plus this one interface's inverse capacitance, and a capacitor's other interface adds its own. t counts from where the film would begin if all its atoms had the density of its middle, and each Å by which that plane is moved into the film adds 11.29/ε m²/F. A negative value only means that the film acts thinner than t. The added oxide thickness is the same quantity in Å of SiO₂. The electrode's imperfect screening is included. A small part of that, the Fermi level's rise within its bands, was worked out from its levels outside the program. Here t counts from 0.90 Å above the electrode's highest atom. Our DFT code's own output counts t from the input's dielectric_boundary, midway between the two sides, and lacks that small part, so it prints another value.", "with_relaxed_ions": {"method": "r²SCAN+rVV10, on 5×5 k-points with 0.15 eV of Gaussian smearing. A charged sheet over the film draws in 3×10¹² holes per cm², and the values come from a straight line through the potential's change in the film. The ions relax in its field, at 0 K, with the film free along its normal and in shear but clamped in its plane. Constant forces cancel those that the first relaxation left. Electrons were tried first, with frozen ions, and gave no value.", "program": "Our DFT code (PAW, 500 eV)", "known_error": "The permittivity was a median of 4% from measurements at room temperature, on 39 crystals, but four of the five measured above 30 came out 18 to 110% too high. The inverse capacitance failed its check, and in trials on about 40 stacks a thicker film, a tighter relaxation or an electrode's finer k-mesh moved it by up to 0.8 m²/F, but for one that then fell into another structure.", "warnings": ["Some of these results are doubtful; see the notes after them."], "errors_from_the_lines_bend_and_any_leak_alone": {"permittivity": 0.9, "inverse_capacitance_m2_per_F": 0.2}, "static_permittivity": 28.7, "inverse_interface_capacitance_m2_per_F": -0.8, "added_oxide_thickness_A": -0.3, "notes_on_the_results": {"warnings": ["The gate stack's results may be inaccurate because the permittivity varies by 3.1% near the middle of the film. Use a thicker film of one material."]}}, "with_frozen_ions": {"method": "r²SCAN+rVV10, on 5×5 k-points with 0.15 eV of Gaussian smearing. A charged sheet over the film draws in 3×10¹² holes per cm², and the values come from a straight line through the potential's change in the film. The ions are frozen. Electrons were tried first, with frozen ions, and gave no value.", "program": "Our DFT code (PAW, 500 eV)", "known_error": "The permittivity was 5% too high on average, against 36 measured crystals. This inverse capacitance wasn't compared with measurements. A k-mesh twice as fine moved it by up to 0.3 m²/F on ten electrodes. VASP repeated it within 0.5 on five of the six stacks that had a value in both codes.", "errors_from_the_lines_bend_and_any_leak_alone": {"permittivity": 0.01, "inverse_capacitance_m2_per_F": 0.09}, "electronic_permittivity": 4.09, "inverse_interface_capacitance_m2_per_F": -1.5, "added_oxide_thickness_A": -0.5}, "bulk_crystal": {"method": "The dielectric response of the film's bulk crystal in r²SCAN+rVV10, along the film's normal, at 0 K and in a fixed cell", "program": "our DFT code", "known_error": "Against measurements, the electronic value was 5% too high on average (41 crystals). The static one was a median of 5% off (43), but up to 60% too high where a mode is soft, and over three times too high in rutile.", "pressure_at_this_lattice_GPa": -0.3, "static_permittivity": 29.0, "electronic_permittivity": 4.09}, "structure": {"about": "As relaxed above. The first 70 atoms are the film's.", "cell_in_the_plane_A": [[5.761, 0.0], [0.0, 5.779]], "symbols": "Sr Sr O O O O Hf Hf O O Sr Sr O O O O Hf Hf O O Sr Sr O O O O Hf Hf O O Sr Sr O O O O Hf Hf O O Sr Sr O O O O Hf Hf O O Sr Sr O O O O Hf Hf O O Sr Sr O O O O Hf Hf O O N W N W N W N W N W N W N W N W N W N W N W N W N W N W N W N W", "positions_A": "3.00 0.33 43.57; 5.65 3.22 43.57; 3.23 2.86 43.72; 5.42 5.75 43.72; 1.17 1.84 41.95; 1.72 4.73 41.95; 0.02 0.14 41.72; 2.87 3.02 41.72; 4.58 4.19 41.45; 4.06 1.30 41.45; 2.90 5.74 39.63; 5.74 2.85 39.63; 2.51 3.09 39.65; 0.38 0.20 39.65; 4.13 1.36 37.90; 4.52 4.25 37.90; 2.88 3.00 37.61; 0.00 0.11 37.61; 1.64 4.64 37.32; 1.25 1.75 37.32; 2.85 0.26 35.57; 0.03 3.15 35.58; 3.28 2.92 35.58; 5.36 5.80 35.58; 1.25 1.75 33.84; 1.63 4.64 33.83; 0.00 0.11 33.54; 2.88 3.00 33.54; 4.51 4.25 33.24; 4.13 1.36 33.24; 2.91 5.74 31.50; 5.73 2.85 31.51; 2.48 3.08 31.51; 0.40 0.21 31.51; 4.13 1.36 29.73; 4.52 4.25 29.79; 2.88 3.00 29.47; 0.01 0.11 29.47; 1.64 4.65 29.19; 1.25 1.75 29.16; 2.85 0.25 27.41; 0.02 3.15 27.44; 3.26 2.98 27.43; 5.39 5.75 27.43; 1.23 1.77 25.72; 1.65 4.66 25.54; -0.01 0.13 25.39; 2.90 3.00 25.40; 4.53 4.24 25.08; 4.09 1.33 25.24; 2.91 5.83 23.35; 5.80 2.91 23.35; 2.59 2.83 23.35; 0.25 0.34 23.35; 4.10 1.34 21.26; 4.53 4.23 21.61; 2.86 3.00 21.32; 0.01 5.87 21.30; 1.69 4.70 21.37; 1.22 1.78 21.00; 2.84 5.86 19.30; 5.69 3.05 19.24; 3.00 3.36 19.27; 5.68 5.53 19.26; 1.41 1.57 17.73; 1.41 4.42 17.13; -0.01 0.23 17.25; 2.87 2.88 17.32; 4.39 4.36 17.08; 4.29 1.53 17.67; 1.42 1.13 6.00; 5.74 2.25 6.72; 5.74 4.38 7.14; 4.30 0.01 7.76; 1.42 2.26 8.34; 5.74 3.71 9.10; 5.74 0.04 9.44; 4.30 1.46 10.28; 1.42 3.67 10.76; 5.74 5.12 11.52; 5.74 1.52 11.87; 4.29 2.88 12.81; 1.42 5.12 13.12; 5.74 0.76 13.94; 5.73 2.84 14.34; 4.14 4.45 15.10; 4.30 1.13 6.00; 2.86 2.25 6.72; 2.86 4.38 7.14; 1.42 0.01 7.76; 4.30 2.26 8.34; 2.86 3.71 9.11; 2.86 0.04 9.44; 1.41 1.47 10.28; 4.30 3.67 10.75; 2.86 5.12 11.52; 2.86 1.48 11.85; 1.42 2.89 12.82; 4.30 5.13 13.11; 2.86 0.71 14.00; 2.86 2.73 14.44; 1.62 4.47 15.12"}, "run_times": ["structure search with the learned potential PET-MAD and D3 (102 atoms): 228 s on 16 vCPUs (AMD EPYC).", "r²SCAN+rVV10 relaxation of the stack in our DFT code (102 atoms): 1,087 s on 16 vCPUs (AMD EPYC).", "r²SCAN+rVV10 gating of the stack with frozen ions in our DFT code, 2 runs (102 atoms): 775 to 916 s each on 16 vCPUs (AMD EPYC).", "r²SCAN+rVV10 gating of the stack with relaxed ions in our DFT code (102 atoms): 2,867 s on 32 vCPUs (AMD EPYC).", "r²SCAN+rVV10 dielectric response of the bulk crystal in our DFT code (20 atoms): 150 s on 16 vCPUs (AMD EPYC)."]}